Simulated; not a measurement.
{"formula": "K2Cd(SeCN)4·2H2O", "space_group": "C2/c", "property": "relaxed structure and formation energy", "method": {"name": "r²SCAN+rVV10", "program": "dft", "known_error": "On molecular and organic crystals with hydrogen in our tests, none with a Hubbard U, it put 14 formation energies 0.1 eV per atom below their measured enthalpies, and made volumes 5% too small, on average. Its competing phases and elements may have used any of our builds. Put on one zero, their energies agreed within 0.13 meV per atom in nine of ten, but about one magnetic run in fifty ended in another state."}, "notes": ["The hull is built from a list of measured and predicted phases of these elements, in the same method. Most of those were relaxed by a learned potential and then loosely by DFT, which in a few left the potential's cell as it was.", "A label such as C1 counts that element's sites, in the structure's order.", "Our list of phases has no other structure of this formula, so none was compared.", "The gap in r²SCAN+rVV10 is typically 20 to 30% too narrow, by our tests."], "values": {"formation_energy_eV_per_atom": -0.408, "energy_above_hull_meV_per_atom": 232, "cohesive_energy_eV_per_atom": 4.17, "band_gap_eV": 3.33, "gap_is_direct": true, "least_direct_gap_eV": 3.33, "density_g_per_cm3": 2.83, "volume_Å3_per_atom": 18.07, "magnetic_order": "none", "dimensions_of_bonding": 3, "is_polar": false, "nearest_neighbours_Å": {"O–H": 0.97, "C–N": 1.17, "C–Se": 1.81, "Cd–Se": 2.68, "K–O": 2.73}, "neighbours": {"K": "1 O at 2.73 Å, 5 N at 2.79 to 2.99 Å and 1 Se at 3.73 Å", "Cd": "6 Se (2 at 2.68, 2 at 2.70 and 2 at 3.50 Å) [2 more Se at 3.79 Å]", "C1 and C2": "1 N at 1.17 Å and 1 Se at 1.81 Å (N–C–Se 178 to 179°)", "O": "2 H at 0.97 and 0.99 Å (105° apart) and 1 K at 2.73 Å", "N1": "1 C at 1.17 Å and 2 K at 2.84 and 2.86 Å", "N2": "1 C at 1.17 Å and 3 K (1 at 2.79, 1 at 2.97 and 1 at 2.99 Å)", "H1": "1 O at 0.97 Å, facing 1 Se at 2.70 Å (O–H···Se 133°)", "H2": "1 O at 0.99 Å, facing 1 O at 1.68 Å (O–H···O 175°)", "Se1": "1 C at 1.81 Å, 1 Cd at 2.68 Å (C–Se–Cd 97°) and 1 K at 3.73 Å", "Se2": "1 C at 1.81 Å and 2 Cd at 2.70 and 3.50 Å"}, "shortest_distances_of_other_pairs_Å": {"K–C": 3.36, "Cd–C": 3.41}, "lowest_mixture_of_other_formulas": [{"formula": "K2C3O3N3H", "space_group": "Cmcm", "share_of_atoms": 0.286, "formation_energy_eV_per_atom": -1.063}, {"formula": "C3H6N6", "space_group": "P2_1/c", "share_of_atoms": 0.238, "formation_energy_eV_per_atom": -0.23}, {"formula": "K2Se5", "space_group": "C2/m", "share_of_atoms": 0.167, "formation_energy_eV_per_atom": -0.697, "structure_is_from": "Alexandria"}, {"formula": "NH4CH2O2N", "space_group": "Ibam", "share_of_atoms": 0.131, "formation_energy_eV_per_atom": -0.731, "structure_is_from": "the Materials Project"}, {"formula": "CdSe", "space_group": "P6_3mc", "share_of_atoms": 0.095, "formation_energy_eV_per_atom": -0.726, "structure_is_from": "the Materials Project"}, {"formula": "C", "share_of_atoms": 0.059}, {"formula": "Se", "share_of_atoms": 0.024}], "energy_above_that_mixture_meV_per_atom": 232}, "measured": ["Measured at 170 K: a = 21.574 Å, b = 4.405 Å, c = 17.932 Å and β = 112.45° (Reinert et al., Acta Crystallographica E, 2010; COD 2227418). The relaxed volume is 3.6% smaller. In the measured cell, the relaxed fractional coordinates put every atom but H within 0.13 Å of its measured place, and every H within 0.20 Å. A measured place of H is often rough, above all where it was found with X-rays, which hardly see H and put it too near the atom that it is bonded to. One C atom's nearest N in the measured crystal lies at 1.14 Å, and in the relaxed one those two lie 1.17 Å apart. Either the calculation or the measurement may be at fault, since published coordinates are often much less sure than the cell.", "Measured: volume 18.75 Å³/atom (170 K, diffraction)."], "structure": {"cell": {"a": 21.472, "b": 4.297, "c": 17.79, "beta": 112.39}, "sites": [["K", "8f", 0.1777, 0.0718, 0.0536], ["Cd", "4e", 0, 0.5474, 0.25], ["C", "8f", 0.0624, 0.325, 0.6025], ["C", "8f", 0.1558, 0.3494, 0.386], ["O", "8f", 0.2389, 0.3404, 0.7878], ["N", "8f", 0.1101, 0.4311, 0.5958], ["N", "8f", 0.1861, 0.4564, 0.4499], ["H", "8f", 0.1907, 0.3589, 0.7717], ["H", "8f", 0.2458, 0.1486, 0.7609], ["Se", "8f", 0.0095, 0.1469, 0.885], ["Se", "8f", 0.1098, 0.1831, 0.2866]], "relaxed_in": "r²SCAN+rVV10", "before_relaxation": {"source": "a measured one from the Crystallography Open Database", "space_group": "C2/c", "cell": {"a": 21.574, "b": 4.405, "c": 17.932, "beta": 112.45}, "sites": [["K", "8f", 0.1726, 0.079, 0.051], ["Cd", "4e", 0, 0.5386, 0.25], ["C", "8f", 0.0606, 0.3259, 0.6015], ["C", "8f", 0.156, 0.3582, 0.3875], ["O", "8f", 0.2416, 0.3171, 0.7915], ["N", "8f", 0.1047, 0.4294, 0.59], ["N", "8f", 0.1869, 0.462, 0.4503], ["H", "8f", 0.1999, 0.3495, 0.7786], ["H", "8f", 0.2463, 0.1824, 0.7602], ["Se", "8f", 0.0093, 0.1463, 0.8801], ["Se", "8f", 0.1095, 0.1927, 0.2883]]}}, "notes_on_the_results": {"notes": ["DFT reaches this structure both by itself and after a learned potential has taken the relaxation's first steps. No distortion of lower symmetry was looked for, except any that an order of spins or orbitals brings, so the crystal may be unstable against one.", "Through its 6 Se, Cd shares edges with 2 Cd. That count leaves out K, C, O and N.", "The formation energy is relative to bcc K, hcp Cd, graphite, O₂ molecules, N₂ molecules, H₂ molecules and trigonal Se.", "The relaxed crystal is itself among the listed phases, and the Materials Project or the COD lists a sample in its space group.", "No moments survive from a start with parallel spins.", "The band gap is direct, at Γ. The valence bands are as high at the zone-boundary point k = (1, 0, 0), to within 0.01 eV. Here k is in the reciprocal axes of the conventional cell."]}, "run_times": {"relaxation_and_ground_state": ["The learned potential PET-MAD, first guess at the structure, which DFT may not use (42 atoms): 21 s on 4 vCPUs (AMD EPYC).", "r²SCAN+rVV10 single point, 3 runs (42 atoms): from 15 s (12 k-points, spin-polarised) to 16 s (54 k-points) on 16 vCPUs (AMD EPYC), summing to 46 s.", "r²SCAN+rVV10 relaxation, 2 runs (42 atoms, 12 k-points, 7 steps): 22 to 27 s each on 16 vCPUs (AMD EPYC).", "r²SCAN+rVV10 single point with band energies, 3 runs (42 atoms, 20 k-points): from 16 s (bands at 18 k-points) to 28 s (bands at 36 k-points) on 16 vCPUs (AMD EPYC), summing to 61 s.", "Together these used 43 vCPU-minutes."]}}